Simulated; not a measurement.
{"formula": "SrAlF5", "space_group": "P2_12_12_1", "property": "spin–orbit splittings at the band edges", "method": {"name": "r²SCAN with spin–orbit coupling", "program": "dft", "known_error": "In our tests on 11 semiconductors with no atom heavier than tellurium, r²SCAN's split-off energies were typically 5% under the measured ones (in Carrier and Wei, arXiv:cond-mat/0403409), while its gaps are usually too narrow, and its spin splittings have had only one test against measurement (Sakano et al., arXiv:1205.3005)."}, "notes": ["The bands, and so the gap, were made self-consistent with spin–orbit coupling, with no atom moved.", "The remaining notes are on the crystal's structure and ground state.", "The gap of a halide in r²SCAN is typically 25 to 35% too narrow, by our tests."], "structure": {"cell": {"a": 4.859, "b": 5.343, "c": 13.197}, "sites": [["Sr", "4a", 0.237, 0.1539, 0.3439], ["Al", "4a", 0.1925, 0.147, 0.0884], ["F", "4a", 0.036, 0.8468, 0.4916], ["F", "4a", 0.0565, 0.8799, 0.027], ["F", "4a", 0.0779, 0.6448, 0.3181], ["F", "4a", 0.1099, 0.0419, 0.6724], ["F", "4a", 0.1829, 0.5766, 0.646]], "relaxed_in": "r²SCAN", "starting_structure": "a guess, made by putting other elements into another crystal's structure, and relaxing or resizing it with learned potentials"}, "values": {"r²SCAN_gap_without_the_coupling_eV": 8.47, "r²SCAN_gap_with_the_coupling_eV": 8.47, "valence_top_at": "Γ", "conduction_bottom_at": "Γ", "valence_spin_splitting_meV": 0, "valence_spin_splitting_coefficient_α_eV_Å": "under 0.05", "conduction_spin_splitting_meV": 0, "conduction_spin_splitting_coefficient_α_eV_Å": "under 0.05"}, "ground_state": {"method": "r²SCAN", "program": "dft", "energy_above_hull_meV_per_atom": 10, "magnetic_order": "none"}, "notes_on_the_results": {"notes": ["Without the coupling, neither edge is a threefold level that lies clear of the other bands, so no split-off energy is given.", "Spins at the valence edge: the band's two branches lie within 1 meV of each other. Near Γ they have no splitting that is linear in k, or one with a coefficient under 0.05 eV Å. The fit gives about 0.010, which is too small to be resolved here.", "Spins at the conduction edge: the band's two branches lie within 1 meV of each other. Near Γ they have no splitting that is linear in k, or one with a coefficient under 0.05 eV Å.", "The remaining notes are on the crystal's structure and ground state.", "The crystal lies 10 meV per atom above another structure of this formula, a measured one (COD 1545625) in space group P2_1/c."]}, "run_times": {"this_property": ["r²SCAN+SOC single point with band energies (28 atoms, 32 k-points, with a search for the band edges over many further k-points): 97 s on 16 vCPUs (AMD EPYC)."]}}